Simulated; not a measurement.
{"formula": "MgIrZn", "space_group": "Imma", "property": "plasma frequency and Fermi velocity", "method": {"name": "r²SCAN", "program": "The DFT code and BoltzTraP2 26.3.1", "known_error": "In our tests on 28 metals, its plasma frequencies missed the measured ones by 13% in the median and were mostly too high, most of all in the magnets Fe and FeSn, at 1.7 and 2.6 times the measured."}, "notes": ["BoltzTraP2 interpolated the bands from 860 irreducible k-points. The sums over the Fermi surface are at 300 K, without spin–orbit coupling, averaged over magnetic domains. The plasma frequency is Drude's, unscreened. All electrons are taken to have one mean free path λ, which isn't calculated. Correlations that make electrons heavier are left out.", "These are the figures of the magnetic order that is given, and can change much with that order."], "caution": "The crystal's structure or ground state is in some doubt; see the notes after the results.", "values": {"plasma_frequency_eV": 4.59, "rms_fermi_velocity_1e5_m_per_s": 5.48, "resistivity_times_mean_free_path_1e-16_ohm_m2": 14.9, "lowest_plasma_frequency_eV": 2.9, "highest_plasma_frequency_eV": 5.67, "resistivity_times_mean_free_path_along_best_axis_1e-16_ohm_m2": 10.2, "resistivity_times_mean_free_path_along_worst_axis_1e-16_ohm_m2": 29.6}, "structure": {"cell": {"a": 4.922, "b": 5.488, "c": 6.956}, "sites": [["Mg", "4e", 0, 0.25, 0.6381], ["Ir", "4a", 0, 0, 0], ["Zn", "4c", 0.25, 0.25, 0.25]], "relaxed_in": "r²SCAN", "starting_structure": "a calculated one from the Open Quantum Materials Database"}, "ground_state": {"method": "r²SCAN", "program": "dft", "energy_above_hull_meV_per_atom": 0, "magnetic_order": "antiferromagnetic", "kind_of_order_is_decided_in_this_method": false}, "notes_on_the_results": {"notes": ["The plasma frequency is 5.67 eV along c, 4.75 along a and 2.90 along b, with a root mean square of 4.59. On their own k-mesh, these sums have 0.42 states per eV and atom at the Fermi level.", "The resistivity times λ is 10.2 × 10⁻¹⁶ Ω m² along c, 14.2 along a and 29.6 along b, with a harmonic mean of 14.9.", "The remaining notes are on the crystal's structure and ground state.", "The magnetic order is undecided, since the lowest states are too close to rank with confidence. DFT often gives a metal weak moments that the real one lacks, so this one's may not be real.", "Spin–orbit coupling takes the ground state's density of states at the Fermi level from 0.44 to 0.55 per eV per atom.", "Spin–orbit coupling takes the ground state's largest spin moment from 0.19 to 0.06 μB."]}, "run_times": {"this_property": ["r²SCAN single point with band energies, 6 runs (12 atoms, 500 k-points, spin-polarised): from 28 s (bands at 115 k-points) to 64 s (bands at 320 k-points) on 16 vCPUs (AMD EPYC), summing to 4.2 min.", "BoltzTraP2, band interpolation and Boltzmann transport, 3 runs (12 atoms, 16 bands): from 15 s (115 irreducible k-points) to 19 s (322 irreducible k-points) on 4 vCPUs (AMD EPYC), summing to 51 s.", "Together these used 70 vCPU-minutes."]}}